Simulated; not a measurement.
{"formula": "Sc2TeO6", "space_group": "P4_2/mnm", "property": "point defect", "of": {"defect": "interstitial O"}, "method": {"name": "HSE06 supercell at one k-point, with the atoms held where r²SCAN left them after a search in PBEsol, and corrected for its size", "program": "VASP 6.6.1, with our DFT code for the band gap and the permittivities, and pydefect 0.10.1 for the correction"}, "notes": ["Charges from 0 to −2 were calculated, in a supercell of 72 atoms whose images lie 9.5 Å apart. There, at one mean-value k-point, away from Γ, VASP relaxed nine defect structures with PBEsol, and then, with r²SCAN, the best at each charge that the defect held. A relaxation stops, often at its first step in the second functional, once it is predicted to gain under 4 meV more in the first or 8 meV in the second, and that gain is counted. One that runs out of steps may have up to 50 meV left. The size correction (after Kumagai and Oba) uses a static permittivity of 14.7 to 15.6 by axis.", "VASP then ran HSE06 on three of the defect's structures and on the perfect cell, with the atoms held. Those are the states that were stable in r²SCAN or might become so, and the hybrid hasn't tested any other charge. The valence-band top is the perfect cell's highest level, moved by r²SCAN's step from its k-point to the true top, and the gap of 4.3 eV is HSE06's by our DFT code. These values leave out spin–orbit coupling, which hardly changes the ground state's gap.", "Only its likeliest places were calculated, so a lower one may have been missed. Only the nearest neighbours are listed, so longer bonds may be left out.", "The remaining notes are on the crystal's structure and ground state.", "The gap in r²SCAN is typically 20 to 30% too narrow, by our tests."], "caution": "Some of these results are doubtful; see the notes after them.", "values": {"host_band_gap_eV": 4.35, "stable_charges": [0, -2], "further_charges_may_be_stable": true, "transition_levels": [{"charges": "0/-2", "above_valence_band_eV": 2.69, "below_conduction_band_eV": 1.65}]}, "structure": {"cell": {"a": 4.739, "c": 9.46}, "sites": [["Sc", "4e", 0, 0, 0.3351], ["Te", "2a", 0, 0, 0], ["O", "4f", 0.2889, 0.2889, 0], ["O", "8j", 0.3117, 0.3117, 0.3463]], "relaxed_in": "r²SCAN", "starting_structure": "a calculated one from the Alexandria database"}, "ground_state": {"method": "r²SCAN", "program": "our DFT code", "energy_above_hull_meV_per_atom": 11, "magnetic_order": "none"}, "notes_on_the_results": {"notes": ["As the Fermi level rises through the gap, the defect's charge goes from 0 to −2. (0/−2) lies 2.69 eV above the valence-band top and 1.65 eV below the conduction-band bottom. It takes more than one electron at once (negative U), and there the charge −1 lies 0.36 eV higher. No positive state was found to be stable in the gap.", "Counting from the valence-band top, the study from r²SCAN's energies, in the same gap, has (0/−2) at 2.48 eV.", "At a charge of −2, it has 4 Sc at 2.18 to 2.21 Å and 4 O at 2.45 Å. At a charge of 0, it has 1 O at 1.48 Å.", "At a charge of 0, HSE06 leaves a force of 1.3 eV/Å, net of any in the perfect cell, on an atom, so that state might gain up to some tenths of an eV by relaxing.", "No run was made at a positive charge, since the search stops where PBEsol shows no level of the defect's own for more holes, so such a state isn't ruled out.", "HSE06 often makes so wide a gap too narrow, by a few tenths of an eV or, in the widest, by over 2 eV, so levels may lie further from one edge or both than is given, and one just inside the true gap may be missed.", "The remaining notes are on the crystal's structure and ground state.", "The crystal lies 11 meV per atom above another structure of this formula, one from the Materials Project in space group P321."], "on_the_method": {"known_error": "This sort of defect wasn't checked systematically, but donors' levels deeper than 0.1 eV were 0.3 eV from measured ones on average, and anion vacancies' 0.5 eV."}}, "run_times": {"this_property": ["Our DFT code, r²SCAN single point (18 atoms, 75 k-points): 12 s on 4 vCPUs (Intel Xeon).", "Our DFT code, HSE06 single point with band energies (18 atoms, 32 k-points, bands at 1 k-point): 21 s on 16 vCPUs (AMD EPYC).", "Our DFT code, r²SCAN single point with band energies (18 atoms, 108 k-points, bands at 4 k-points): 21 s on 4 vCPUs (Intel Xeon).", "Our DFT code, r²SCAN DFPT Γ-point phonons, permittivity and Born charges with their ground state (18 atoms, 75 k-points, further k-points of its own for the field's response): 21 s on 16 vCPUs (AMD EPYC).", "pydefect, finite-size charge corrections, 8 runs: 2 to 3 s each on 4 vCPUs (AMD EPYC), summing to 19 s.", "Its runs, timed or not, include those on the perfect crystal, and the semilocal search for the defect's structures."]}}